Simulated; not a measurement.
{"material": "amorphous Hf₅₉Sc₁₇Zr₁₅Si₉ oxide", "nominal_atomic_percent": {"Hf": 20.24, "O": 65.69, "Sc": 5.83, "Si": 3.09, "Zr": 5.15}, "how_its_cells_were_made": "The learned potential PET-MAD-S 1.6 cooled 6 melts of about 100 atoms (starting temperature 4100 to 4500 K) at 90 to 98 K/ps, with its pressure corrected to DFT's, to 45% of their starting temperature, and then to 300 K in a few ps. VASP, in r²SCAN+rVV10 without spin, then relaxed each glass's atoms and volume at 0 K. Springs kept the hot anions from pairing. So fast a quench leaves more disorder than a real glass has, and the composition may really crystallise or unmix.", "cell": "Number 2 of 6. One cell's values scatter about the glass's.", "atoms_in_the_cell": {"Hf": 20, "O": 65, "Sc": 6, "Si": 3, "Zr": 5}, "structure": {"method": "A learned potential's quench, last relaxed in r²SCAN+rVV10 by our DFT code.", "cubic_cell_side_angstrom": 10.682, "positions_angstrom": {"Hf": [[5.36, 5.38, 4.96], [8.76, 3.89, 0.13], [9.92, 9.78, 0.81], [1.39, 4.12, 10.5], [7.19, 9.33, 8.62], [3.95, 5.41, 1.42], [10.19, 4.45, 7.73], [1.82, 7.88, 0.21], [2.19, 6.31, 7.99], [4.72, 9.84, 0.25], [3.1, 9.47, 6.2], [7.26, 8.5, 3.44], [1.93, 10.42, 2.95], [6.86, 7.22, 0.44], [6.45, 2.62, 2.82], [0.06, 9.36, 7.66], [9.45, 7.03, 9.59], [0.7, 3.14, 2.9], [5.32, 6.92, 8.28], [6.9, 3.6, 7.35]], "O": [[3.82, 0.85, 10.29], [7.78, 6.96, 2.26], [1.65, 4.23, 8.44], [7.36, 6.89, 8.9], [8.02, 2.0, 10.58], [3.63, 3.81, 10.46], [4.87, 6.22, 3.14], [2.11, 4.32, 1.75], [6.35, 8.23, 7.04], [8.57, 9.66, 2.37], [5.88, 2.65, 9.01], [10.57, 0.56, 2.23], [1.88, 3.88, 4.44], [1.09, 8.27, 6.17], [8.38, 5.88, 0.18], [1.34, 9.8, 1.0], [10.55, 10.29, 9.52], [3.42, 5.79, 5.43], [8.04, 9.69, 4.92], [5.33, 6.01, 0.1], [8.31, 8.74, 10.41], [7.14, 0.12, 7.41], [6.73, 4.11, 4.22], [10.46, 3.45, 1.07], [2.3, 6.04, 10.17], [6.34, 0.08, 9.95], [8.06, 1.57, 3.71], [8.92, 8.61, 7.81], [10.67, 1.84, 4.42], [3.05, 7.29, 1.67], [8.53, 4.67, 6.26], [2.31, 0.58, 4.95], [1.85, 10.47, 7.63], [10.27, 10.6, 6.14], [3.72, 10.1, 2.04], [5.58, 8.41, 9.7], [10.25, 2.73, 6.78], [6.99, 6.71, 4.7], [5.71, 1.77, 1.01], [3.57, 7.85, 7.44], [2.67, 2.26, 7.06], [5.9, 8.65, 1.67], [0.33, 9.13, 3.76], [10.38, 5.05, 9.76], [2.87, 8.93, 4.29], [4.94, 3.49, 6.43], [7.41, 2.19, 6.15], [10.5, 7.8, 0.61], [0.87, 7.73, 8.86], [9.79, 4.22, 3.68], [1.2, 6.55, 4.1], [7.65, 3.98, 1.84], [5.6, 9.23, 4.29], [3.09, 9.12, 9.98], [2.26, 1.72, 2.57], [8.43, 3.83, 8.72], [5.41, 1.54, 4.2], [6.26, 5.63, 6.89], [9.49, 7.33, 5.0], [4.64, 3.64, 2.35], [4.54, 0.16, 6.33], [9.68, 6.36, 7.68], [3.98, 5.41, 8.22], [1.68, 2.11, 10.44], [1.06, 5.47, 6.45]], "Sc": [[4.26, 8.28, 3.06], [3.73, 3.41, 8.32], [8.97, 2.98, 5.11], [1.91, 0.24, 9.79], [8.17, 5.36, 3.34], [3.89, 1.96, 5.44]], "Si": [[1.9, 5.38, 5.04], [0.35, 7.8, 4.74], [6.5, 1.68, 10.21]], "Zr": [[0.98, 1.42, 6.27], [3.56, 2.28, 1.08], [9.51, 0.1, 3.93], [6.5, 0.22, 5.56], [8.05, 6.91, 6.55]]}}, "density": {"method": "The volume that VASP's r²SCAN+rVV10 gave after the learned potential's quench.", "known_error": "It was 4% from the measured density (root mean square) in 45 oxide glasses and dense films.", "g_per_cm3": 7.38}, "thermal_conductivity": {"method": "Calculated by the harmonic theory of Allen and Feldman, in r²SCAN+rVV10 without spin, by our plane-wave PAW DFT code. That relaxed the cell's atoms again at its volume, to 0.003 eV/Å, and found its force constants by perturbation theory, at 500 eV and Γ. They were interpolated to 4×4×4 wavevectors, with the long-ranged forces of the Born charges. A mode's diffusivity sums its couplings to the others by the heat flux, and we gave that sum's delta function a Gaussian's standard deviation of 1.2 meV, which is four spacings of the lower half of the modes. The modes have Bose–Einstein statistics, and the structure is frozen at every temperature. Anharmonicity, the long free paths of sound waves, any electrons' heat and a film's interfaces are left out.", "known_error": "It usually reads low, and it failed its check on films. For about 55 bulk oxide glasses at room temperature, it gave a median 0.8 of the measured value, and 0.65 to 1.1 for eight in ten. About a quarter of those were measured as diffusivities, which we multiplied by our own heat capacities. For 19 oxide and nitride films the median was 0.8 too, but that range was 0.5 to 1.6, and it predicted the changes between one laboratory's films no better than assuming none. In–Zn and In–Ga–Zn oxides read 0.45 to 0.75, and no oxide of Hf or Zr could be checked. Other temperatures are nearly unchecked, and the cold values can be much lower still, as Si₃N₄'s was at 100 K.", "at_300_k_w_per_m_k": 0.838, "along_x_y_and_z_at_300_k_w_per_m_k": [0.889, 0.776, 0.848], "by_temperature_w_per_m_k": {"100 K": 0.401, "150 K": 0.563, "200 K": 0.686, "250 K": 0.774, "300 K": 0.838, "400 K": 0.917, "500 K": 0.961, "600 K": 0.987}}, "dielectric_response": {"method": "Perturbation theory in r²SCAN+rVV10 by our DFT code, on a shifted 2×2×2 mesh, with the ions' part from the harmonic modes at Γ. One soft mode can dominate that part in a cell.", "known_error": "These weren't themselves checked against measurements. In 356 oxide cells both constants were a median 2% above those of a method in VASP, whose static constant erred by about 25% against measured oxides. That one was 1.6 to 1.8 times too high for five of nine films with much La or Zr, and only 0.4 to 0.6 of the four highest measured constants, those of Nb₂O₅, SrTa₂O₆, LaLuO₃ and a bismuth borate.", "electronic_dielectric_constant": 4.22, "static_dielectric_constant": 18.1, "mean_born_charges_e": {"Hf": 4.94, "O": -2.42, "Sc": 3.77, "Si": 3.63, "Zr": 4.99}}, "run_times": ["r²SCAN+rVV10 relaxation, perturbation theory with a field and Allen–Feldman sums in our DFT code (99 atoms): 727 s on 16 vCPUs (AMD EPYC)."]}